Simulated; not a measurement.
{"formula": "InP", "space_group": "F-43m", "property": "the optical frequencies, with the atoms that move in each", "method": {"name": "lattice dynamics at Γ, starting from the crystal as relaxed in PBE0", "program": "our DFT code", "run_in": "PBE0", "as_run": ["Our DFT code calculated the vibrations at Γ by perturbation theory in PBE0, for the relaxed crystal."], "in_general": "The harmonic frequencies at the zone centre of the primitive cell are calculated in the ground state's own method and magnetic order, for a metal or an insulator. They leave out the longitudinal shift, anharmonicity and the rest of the zone, so they can't show that a crystal is stable. Against 15 or more crystals' measurements, r²SCAN's and HSE06's highest frequency was typically 2 or 3% off, more if soft. Our DFT code gives the force constants, or VASP the forces on displaced atoms, from which our own scripts take them. The scripts impose the crystal's symmetry and the acoustic sum rule, and find the modes."}, "notes": ["Our DFT code calculated the vibrations at Γ by perturbation theory in PBE0, for the relaxed crystal."], "structure": {"cell": {"a": 5.896}, "sites": [["In", "4a", 0, 0, 0], ["P", "4c", 0.25, 0.25, 0.25]], "relaxed_in": "PBE0", "starting_structure": "a measured one from the Crystallography Open Database"}, "values": {"lowest_optical_vibration_at_Γ_in_cm⁻¹": 302, "highest_vibration_at_Γ_without_the_longitudinal_shift_in_cm⁻¹": 302}, "notes_on_the_results": {"notes": ["Optical vibrations at Γ in cm⁻¹: 302 (×3). Its kinetic energy is 79% P and 21% In. In a polar crystal these are the transverse frequencies.", "Each element's frequency in cm⁻¹, if one of its atoms moved in every primitive cell, all in step, with the other atoms held, as a root mean square over sites and directions: In 139 and P 268. The root mean square of all the frequencies at Γ, with the three acoustic ones as zero, is 214 cm⁻¹."]}, "run_times": {"this_calculation": ["Our DFT code, PBE0 DFPT Γ-point phonons with their ground state (2 atoms, 432 k-points): 43 s on 16 vCPUs (Intel Xeon)."]}}